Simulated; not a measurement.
{"formula": "RbCdP", "space_group": "P6_3/mmc", "property": "band gap", "method": {"name": "HSE06, without phonons or spin–orbit coupling, but for the values that name the coupling", "program": "dft", "known_error": "In our tests on 150 semiconductors to which it gave 1 to 4 eV, HSE06 missed the measured gap by 0.3 eV on average, and was up to about 1 eV too narrow in ionic ones."}, "caution": "The crystal's structure or ground state is in some doubt; see the notes after the results.", "structure": {"cell": {"a": 4.4, "c": 10.516}, "sites": [["Rb", "2a", 0, 0, 0], ["Cd", "2c", "1/3", "2/3", 0.25], ["P", "2d", "1/3", "2/3", 0.75]], "relaxed_in": "r²SCAN+rVV10", "starting_structure": "a calculated one, made by putting other elements into a structure from the Materials Project or the Crystallography Open Database and relaxing it with the learned potential PET-OMat"}, "values": {"band_gap_eV": 1.01, "gap_type": "direct", "valence_top_at": "Γ", "conduction_bottom_at": "Γ", "least_direct_gap_eV": 1.01, "band_gap_with_spin_orbit_eV": 0.99}, "ground_state": {"method": "r²SCAN+rVV10", "program": "dft", "energy_above_hull_meV_per_atom": 13, "band_gap_eV": 0.66, "magnetic_order": "none"}, "notes_on_the_results": {"notes": ["The gap with spin–orbit coupling is HSE06's, less the 0.02 eV that the coupling takes from the gap in r²SCAN on this structure.", "The remaining notes are on the crystal's structure and ground state.", "The crystal lies 13 meV per atom above another structure of this formula, one from Alexandria in space group P4/nmm."]}, "run_times": {"this_property": ["HSE06 single point with band energies (6 atoms, 108 k-points, bands at 1 k-point): 15 s on 16 vCPUs (AMD EPYC).", "r²SCAN single point, 2 runs (6 atoms): 5 s (75 k-points) and 6 s (324 k-points) on 4 vCPUs (AMD EPYC).", "r²SCAN single point with band energies, 2 runs (6 atoms, 147 k-points): 6 s (bands at 3 k-points) and 9 s (bands at 71 k-points) on 4 vCPUs (AMD EPYC).", "r²SCAN+SOC single point with band energies (6 atoms, 108 k-points, with a search for the band edges over many further k-points): 6 s on 16 vCPUs (AMD EPYC).", "Together these used 7.3 vCPU-minutes.", "Of these, the runs added for a study of the band edges with spin–orbit coupling (methods run: r²SCAN, r²SCAN+SOC) used 3.3 vCPU-minutes.", "A calculation may also rest on runs that weren't added for it."]}}